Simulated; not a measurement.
{"step": "Al(N(CH3)2)2* + ZrCpCl3* → Al(N(CH3)2)2Cl* + ZrCpCl2*", "abbreviations": {"Cp": "cyclopentadienyl, C5H5"}, "face": "D0₂₃-ZrAl₃(110)", "about": "Part of a network of reactions for the thermal atomic layer deposition of ZrAl3 on itself. The slab was cut from the crystal at rev-vdW-DF2's lattice (a = 4.007, c = 17.296 Å), and is 8.6 Å thick, with its lowest 57% of atoms held and Al outermost. In rev-vdW-DF2 it had the lowest surface energy of 26 endings of 5 low-index faces that aren't polar, each in its smallest cell, at chemical potentials midway between those of the film's equilibria with its two neighbouring solids. In rev-vdW-DF2's tests of this slab with Cl, CO and an adatom, a finer k-mesh than the energies' moved an energy of adsorption by up to 0.03 eV (1.9%), a wider cell (where the site was the same) by 0.01 eV (0.7%), and more held layers by 0.05 eV (3.6%), where the percentages are of those energies' mean size. The film is taken to be this form of the crystal, though it may grow in another, or be amorphous.", "method": "Plane-wave PAW DFT in our DFT code. rev-vdW-DF2 made the structures and vibrations, from starts that learned potentials proposed, and r²SCAN+rVV10, optB88-vdW and RPBE are single points on those structures. optB88-vdW is close kin to rev-vdW-DF2, so their agreement shows little, and RPBE has no dispersion, so it binds large fragments too weakly. A star marks what is adsorbed. Each fragment is alone in its cell on a clean face, where a film that grows is crowded and rough. Energies are electronic, with no zero-point energy unless they say so. The slab is Al110Zr30, with its lowest 80 atoms held, in a cell of 2.45 nm² by 27.5 Å, with a dipole correction. Its k-mesh is 2×2 shifted for structures and 2×2 shifted for energies, which are extrapolated from a Gaussian smearing of 0.2 eV. Each energy had a search for lower electronic states. rev-vdW-DF2's also tested for a magnet, and the other methods have spin only where it found one. Wavenumbers are with the slab held still, so by the reduced mass the stretch of a bond to one of its atoms is too low, by up to about half where that atom is much the lighter. Reactants and products are each at their lowest found, and apart, from runs that aren't among those timed here. For a metal complex that any cycle doses, a whole silane, H2, O2, O3 and N2O, that is only among the forms in which it lands from the gas. Atoms count as bonded within 1.22 times the sum of their covalent radii plus 0.1 Å, and hollows of different stacking aren't told apart.", "search": "The learned potential PET-MAD began 18 scans and 40 guesses with the bonds half made, and refined the lowest, which it also tried at 24 other places. Another learned potential climbed from 32 copies of the lowest tops. DFT tried 3 of the lowest paths, and a lower one may exist. Moves between sites and conformers are taken to be faster than the step. One calculator jumped between all these structures, which is the likely cause of any warning on its trajectory's energy.", "known_errors": ["Against 15 barriers of small molecules on Ru, Rh, Ir and NiAl, derived from measurements (three are those of functionals that match molecular beams, one of them RPBE), the mean absolute error was 0.41 eV (46% of the mean size) in rev-vdW-DF2, 0.50 (55%) in r²SCAN+rVV10, 0.35 (39%) in optB88-vdW and 0.16 (18%) in RPBE. On average rev-vdW-DF2 put the 7 from the gas 0.56 eV (77%) too low, the 5 splittings on the surface 0.29 eV (31%) too low and the 3 recombinations 0.28 eV (22%) too high. In rev-vdW-DF2, 29 differences between them of over 0.2 eV (0.87 on average) were 58% off, and 86% had the right sign. So rev-vdW-DF2 missed our pass mark (0.2 eV and 25%, with differences under 50% off and 85% right in sign). RPBE met it. Trends between faces are barely tested. No measured case had a halogen, a precursor or a large ligand, or was on Mo or a silicide.", "In all 26 whole reactions that were checked against tabulated enthalpies (of metal halides, carbonyls and RuO₄), all four methods put the way from the gaseous precursor to the film too far uphill, by a mean 1.6 to 1.9 eV a molecule (47% to 57% of the mean size). Their spread doesn't show this error, and how it's shared among the steps is unknown.", "A random 162 steps were searched again on PET-MAD alone, about three times as hard and from another seed. In rev-vdW-DF2 its top was over 0.1 eV lower (about 14% of a typical barrier) in 24, and that much higher in 11. Only 10 of the lower ones were converged saddles that lead to the products, and those were at most 0.5 eV lower.", "As a test of the program alone, VASP made r²SCAN+rVV10 single points on the same structures for 1099 steps of smaller fragments without spin. Its barriers differed from our DFT code's by a mean 0.004 eV (0.6% of their mean size), and by at most 0.03."], "outcome": "The top is a saddle that was converged on DFT's forces, with a negative curvature along its mode. DFT relaxations from its two sides gave the structures before and after it. Those could stop at 0.05 eV/Å, so either may be a shelf and no true minimum.", "top_above_the_reactants_eV": {"rev-vdW-DF2": 0.34, "r²SCAN+rVV10": 0.41, "optB88-vdW": 0.31, "RPBE": 0.54, "range": "0.23 eV, 58% of their mean size (0.10 eV without RPBE)"}, "reaction_energy_eV": {"rev-vdW-DF2": -0.59, "r²SCAN+rVV10": -0.66, "optB88-vdW": -0.61, "RPBE": -0.56, "range": "0.10 eV, 17% of their mean size (0.07 eV without RPBE)", "signs": "agree"}, "rates": {"about": "By transition-state theory, at kT/h over the highest in free energy of the top and the two sides, with no tunnelling, diffusion or count of equivalent paths. Where two fragments meet, a constant is per site, and is to be multiplied by both coverages. The adsorbate's atoms vibrate harmonically on a rigid slab, with imaginary modes and those under 50 cm⁻¹ raised to that, which understates the entropy of what is loosely bound.", "°C": [200, 300, 400], "forward": {"rev-vdW-DF2_zero_point_change_to_the_top_eV": 0.0, "rev-vdW-DF2_prefactor_over_the_top_at_300_°C_per_s": "1.4e+12", "log10_rate_constant_per_s": {"rev-vdW-DF2": [8.6, 9.2, 9.6], "r²SCAN+rVV10": [7.8, 8.6, 9.1], "optB88-vdW": [8.9, 9.5, 9.9], "RPBE": [6.4, 7.4, 8.1], "range": [2.5, 2.1, 1.8], "range_without_RPBE": [1.1, 0.9, 0.8]}}, "backward": {"rev-vdW-DF2_zero_point_change_to_the_top_eV": -0.03, "rev-vdW-DF2_prefactor_over_the_top_at_300_°C_per_s": "3.8e+12", "log10_rate_constant_per_s": {"rev-vdW-DF2": [3.0, 4.7, 5.9], "r²SCAN+rVV10": [1.5, 3.5, 4.9], "optB88-vdW": [3.1, 4.8, 6.0], "RPBE": [1.2, 3.2, 4.6], "range": [1.9, 1.6, 1.4], "range_without_RPBE": [1.6, 1.3, 1.1]}}}, "in_rev-vdW-DF2": {"apart": {"Al(N(CH3)2)2*": "Al to 4 Al and 1 Zr; N to 1 Al (×2)", "ZrCpCl3*": "Zr to 4 Al and 1 Zr; Cl to 1 Al (×3)", "Al(N(CH3)2)2Cl*": "Al to 2 Al and 1 Zr; N to 1 Al (×2)", "ZrCpCl2*": "Zr to 5 Al; Cl to 1 Al (×2)"}, "along_the_path": {"before": {"eV_against_the_top_on_the_structures_mesh": -0.18, "parting_Zr20–Cl31_Å": 2.62, "forming_Al1–Cl31_Å": 4.64, "bonded": "Al to 3 Al and 1 Zr; N to 1 Al (×2); Zr to 4 Al and 1 Zr; Cl to 1 Al (×3)"}, "top": {"eV_against_the_top_on_the_structures_mesh": 0.0, "parting_Zr20–Cl31_Å": 2.6, "forming_Al1–Cl31_Å": 3.56, "bonded": "Al to 2 Al and 1 Zr; N to 1 Al (×2); Zr to 3 Al and 1 Zr; Cl to 1 Al (×2)"}, "after": {"eV_against_the_top_on_the_structures_mesh": -0.75, "parting_Zr20–Cl31_Å": 4.54, "forming_Al1–Cl31_Å": 2.2, "bonded": "Al to 2 Al and 1 Zr; N to 1 Al (×2); Zr to 4 Al and 1 Zr; Cl to 1 Al (×2)"}}, "at_the_top": {"bonds_to_the_slab_Å": {"Al1–Al(s)": [2.7, 2.71], "Al1–Zr(s)": [2.72], "N6–Al(s)": [2.11], "N15–Al(s)": [2.08], "Zr20–Al(s)": [3.04, 3.23, 3.35], "Zr20–Zr(s)": [3.38], "Cl32–Al(s)": [2.34], "Cl33–Al(s)": [2.28]}, "own_bonds_Å": {"Al1–N6": 1.96, "C2–N6": 1.48, "N6–C7": 1.48, "Al1–N15": 1.95, "C11–N15": 1.48, "N15–C16": 1.48, "Zr20–C21": 2.5, "Zr20–C23": 2.54, "C21–C23": 1.42, "Zr20–C25": 2.6, "C23–C25": 1.42, "Zr20–C27": 2.56, "C25–C27": 1.42, "Zr20–C29": 2.51, "C21–C29": 1.42, "C27–C29": 1.42, "Zr20–Cl31": 2.6, "Zr20–Cl32": 2.67, "Zr20–Cl33": 2.78}, "bader_charge_e": -1.83, "bader_charges_e": {"Al1": 1.09, "C2": 0.29, "N6": -1.5, "C7": 0.3, "C11": 0.29, "N15": -1.51, "C16": 0.29, "Zr20": 1.65, "C21": -0.15, "C23": -0.15, "C25": -0.18, "C27": -0.14, "C29": -0.13, "Cl31": -0.72, "Cl32": -0.79, "Cl33": -0.81}, "work_function_eV": {"clean": 4.21, "with_it": 3.7}, "d_band_centre_of_the_bonded_atoms_when_clean_eV": 1.24, "largest_move_of_a_slab_atom_Å": 0.22, "wavenumbers_cm-1": "19i 47 52 65 68 73 83 85 101 104 127 136 140 146 154 162 165 177 186 194 201 214 229 230 240 247 253 263 266 285 286 293 332 335 366 406 426 500 527 589 592 789 800 812 825 829 878 881 884 896 998 1011 1013 1016 1049 1056 1073 1076 1085 1089 1121 1130 1133 1197 1203 1244 1355 1362 1380 1384 1405 1407 1410 1413 1417 1424 1425 1433 1439 1448 1450 1457 2886 2894 2898 2902 2945 2949 2955 2959 2963 2981 2989 3000 3072 3134 3142 3150 3159", "structure_Å": "Al1 0.00 0.00 1.15; C2 -0.72 -2.21 2.87; H3 -1.45 -3.03 3.00; H4 0.16 -2.62 2.35; H5 -0.38 -1.87 3.87; N6 -1.32 -1.08 2.12; C7 -2.39 -0.49 2.95; H8 -3.16 -1.25 3.17; H9 -1.99 -0.12 3.91; H10 -2.87 0.34 2.42; C11 -0.85 2.46 2.60; H12 -0.69 3.55 2.63; H13 -0.90 2.09 3.64; H14 -1.81 2.26 2.10; N15 0.25 1.80 1.86; C16 1.52 2.12 2.56; H17 2.38 1.64 2.06; H18 1.69 3.21 2.57; H19 1.49 1.75 3.60; Zr20 5.11 -2.87 1.87; C21 6.28 -3.06 4.07; H22 6.05 -3.95 4.66; C23 7.33 -2.93 3.12; H24 8.04 -3.71 2.84; C25 7.28 -1.62 2.59; H26 8.01 -1.16 1.92; C27 6.18 -0.94 3.18; H28 5.87 0.07 2.96; C29 5.58 -1.83 4.11; H30 4.70 -1.61 4.72; Cl31 3.25 -1.07 2.15; Cl32 2.89 -4.25 2.42; Cl33 5.82 -5.53 2.25; Zr(s) 0.38 -0.45 -1.50; Al(s) -1.97 -1.58 0.18; Al(s) 0.32 2.34 -0.15; Zr(s) 5.21 -3.41 -1.46; Al(s) 2.92 -4.45 0.09; Al(s) 5.16 -0.71 -0.28; Al(s) 7.59 -2.29 -0.31; Al(s) 5.33 -5.89 0.05"}}, "notes": ["Whatever has over nine atoms other than H is in a wider cell than the rest. Each energy is taken against its own cell's clean slab."], "run_times": ["a search for a fragment's poses with the learned potential PET-MAD (159 atoms): 2,023 s on 16 vCPUs (Intel Xeon).", "a search for a step's saddles with the learned potential PET-MAD (173 atoms): 3,397 s on 16 vCPUs (Intel Xeon).", "rev-vdW-DF2 search for a saddle and its ends in our DFT code, with the learned potential PET-MAD choosing the steps, 2 runs (173 atoms): 1,208 to 3,949 s each on 16 vCPUs (AMD EPYC, Intel Xeon).", "rev-vdW-DF2 relaxation of a slab in our DFT code (140 atoms): 65 s on 16 vCPUs (AMD EPYC).", "rev-vdW-DF2 single point on a slab in our DFT code, with a search for lower electronic states, 3 runs (140 to 173 atoms): 54 to 376 s each on 16 vCPUs (AMD EPYC).", "r²SCAN+rVV10 single point on a slab in our DFT code, with a search for lower electronic states, 2 runs (140 to 173 atoms): 318 to 616 s each on 16 vCPUs (Intel Xeon).", "optB88-vdW single point on a slab in our DFT code, with a search for lower electronic states, 2 runs (140 to 173 atoms): 87 to 98 s each on 16 vCPUs (AMD EPYC, Intel Xeon).", "RPBE single point on a slab in our DFT code, with a search for lower electronic states, 2 runs (140 to 173 atoms): 33 to 64 s each on 16 vCPUs (AMD EPYC, Intel Xeon).", "searches for saddles and their ends with a learned potential, and not DFT (173 atoms): 38 s on one shared H100.", "rev-vdW-DF2 force constants of an adsorbate by finite differences in our DFT code, 6 runs (173 atoms): 1,094 to 3,241 s each on 16 vCPUs (AMD EPYC, Intel Xeon)."]}